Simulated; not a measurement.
{"formula": "Li4CuI5", "space_group": "R3m", "property": "spin–orbit splittings at the band edges", "method": {"name": "r²SCAN with spin–orbit coupling", "program": "dft", "known_error": "In our tests on 11 semiconductors with no atom heavier than tellurium, r²SCAN's split-off energies were typically 5% under the measured ones (in Carrier and Wei, arXiv:cond-mat/0403409), while its gaps are usually too narrow, and its spin splittings have had only one test against measurement (Sakano et al., arXiv:1205.3005)."}, "notes": ["The bands, and so the gap, were made self-consistent with spin–orbit coupling, with no atom moved.", "The remaining notes are on the crystal's structure and ground state.", "r²SCAN binds monovalent Cu in halides too weakly against divalent Cu and the metal, by 0.3 to 0.5 eV for each Cu atom in our tests against measurement. So it makes the real CuCl, CuBr and CuI unstable, and halides with less Cu too stable.", "r²SCAN+rVV10 puts Cu's and Ag's filled d levels too high, so such a compound's gap is typically 1 to 2 eV too narrow, and can close."], "structure": {"cell": {"a": 4.403, "c": 54.707}, "sites": [["Li", "3a", 0, 0, 0], ["Li", "3a", 0, 0, 0.197], ["Li", "3a", 0, 0, 0.4011], ["Li", "3a", 0, 0, 0.5985], ["Cu", "3a", 0, 0, 0.7982], ["I", "3a", 0, 0, 0.0502], ["I", "3a", 0, 0, 0.2471], ["I", "3a", 0, 0, 0.4512], ["I", "3a", 0, 0, 0.6486], ["I", "3a", 0, 0, 0.8461]], "relaxed_in": "r²SCAN+rVV10", "starting_structure": "a calculated one from the Alexandria database"}, "values": {"r²SCAN_gap_without_the_coupling_eV": 2.4, "r²SCAN_gap_with_the_coupling_eV": 2.31, "valence_top_at": "Γ", "conduction_bottom_at": "Γ", "valence_spin_splitting_meV": 0, "valence_spin_splitting_coefficient_α_eV_Å": "under 0.05", "conduction_spin_splitting_meV": 0, "conduction_spin_splitting_coefficient_α_eV_Å": 0.08}, "ground_state": {"method": "r²SCAN+rVV10", "program": "dft", "energy_above_hull_meV_per_atom": 17, "magnetic_order": "none"}, "notes_on_the_results": {"notes": ["Without the coupling, neither edge is a threefold level that lies clear of the other bands, so no split-off energy is given.", "Spins at the valence edge: the band's two branches lie within 1 meV of each other. Near Γ they have no splitting that is linear in k, or one with a coefficient under 0.05 eV Å.", "Spins at the conduction edge: the band's two branches lie within 1 meV of each other. Near Γ they part by 2αk, with a linear coefficient α of 0.08 eV Å across [0 0 1] and next to nothing along it. The spins circle round the point at right angles to k, in Rashba's pattern. Their component along any one axis makes up at most 50% of their squared length, with each direction of k weighted by its splitting squared. Rashba's pattern makes up 100% of the spins' squared length, with the same weights."]}, "run_times": {"this_property": ["r²SCAN single point, 2 runs (10 atoms): 11 s (25 k-points) and 23 s (169 k-points) on 4 vCPUs (Intel Xeon).", "r²SCAN single point with band energies, 2 runs (10 atoms, 25 k-points): 12 s (bands at 3 k-points) and 15 s (bands at 28 k-points) on 4 vCPUs (Intel Xeon).", "r²SCAN+SOC single point with band energies (10 atoms, 25 k-points, with a search for the band edges over many further k-points): 53 s on 16 vCPUs (Intel Xeon).", "Together these used 18 vCPU-minutes."]}}